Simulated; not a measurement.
{"formula": "C6H8MnN8O4", "space_group": "Pnnm", "property": "lattice thermal conductivity", "of": {"temperature_K": 300}, "method": {"name": "the phonons' Boltzmann equation by relaxation times, with three-phonon and isotope scattering but none by spins, and wave-like tunnelling between branches, on forces from r²SCAN+rVV10", "program": "The DFT code and phono3py 4.13, with our own scripts for the force constants", "known_error": "In our tests near 300 K, some in PBEsol, crystals that were too anharmonic for this method or had imaginary modes came out at 0.3 to 4 times the measured value."}, "notes": ["Hydrogen's zero-point motion is large, and its effect on the force constants is left out.", "Wavevectors q are in the reciprocal axes of the conventional cell.", "The remaining notes are on the crystal's structure and ground state.", "Without a U, the gap in r²SCAN+rVV10 of a compound with moments on an open d shell can be several times too narrow.", "r²SCAN+rVV10 can choose the wrong magnetic order, or give one to a crystal that really has none."], "caution": "Some of these results are doubtful; see the notes after them.", "structure": {"cell": {"a": 5.598, "b": 14.326, "c": 7.051}, "sites": [["Mn", "2a", 0, 0, 0], ["C", "4f", 0, 0.5, 0.3899], ["C", "4g", 0.1597, 0.2944, 0], ["C", "4g", 0.1608, 0.7902, 0], ["O", "8h", 0.1976, 0.4898, 0.3086], ["N", "4g", 0.0239, 0.1534, 0], ["N", "4g", 0.0839, 0.7012, 0], ["N", "4g", 0.2287, 0.2069, 0], ["N", "4g", 0.2398, 0.6248, 0], ["H", "4g", 0.2758, 0.3546, 0], ["H", "4g", 0.3484, 0.8082, 0], ["H", "8h", 0.2058, 0.5847, 0.1165]], "relaxed_in": "r²SCAN+rVV10", "starting_structure": "a measured one from the Crystallography Open Database"}, "values": {"conductivity_W_per_m_K": null}, "ground_state": {"method": "r²SCAN+rVV10", "program": "dft", "energy_above_hull_meV_per_atom": 259, "magnetic_order": "antiferromagnetic"}, "notes_on_the_results": {"notes": ["The conductivity isn't settled, since the fitted force constants give imaginary phonons, among them one of 13i cm⁻¹ at q = (0, 0, 1/3) (in the Brillouin zone of Pnnm), moving the atoms mostly along a, with 33% of its kinetic energy on N, 23% on C, 23% on O and 19% on Mn, so the crystal may be unstable at 0 K in this method, though the error from the fit or the k-points can be as large in a soft mode.", "With the imaginary modes simply left out, phono3py gives 1.8 W/(m K) at 300 K, as a mean over directions, with principal values from 1.1 to 2.2. That is by relaxation times and tunnelling, and without four-phonon scattering. It may be far off, and counts as no value. In our test in DFT, five real crystals with modes of up to 110i cm⁻¹ came out at 0.3 to 1.9 times their measured conductivities.", "The forces are those of the antiferromagnetic state that was calculated, at 0 K. Its spins then have less symmetry than the crystal, so the fit averages the force constants over their domains, and misses the harmonic forces by 0.5%. Heat that the spins carry is left out, and so is their scattering of phonons. That scattering would lower the lattice's part, above all where the spins are disordered. In our test at 300 K, MnF₂, MnO and MnTe, and NiO and Fe₂O₃ with a U, came out at 0.7 to 1.4 times their measured conductivities, but Cr₂O₃ at 3.4 times.", "Its harmonic spectrum, by frozen waves, leaves it unsettled whether any mode is imaginary. The lowest came out at 13i cm⁻¹ at Γ."]}, "run_times": {"this_property": ["Drawing of randomly displaced supercells: 15 s on 4 vCPUs (Intel Xeon).", "r²SCAN+rVV10 single point, 20 runs (spin-polarised): from 58 s (432 atoms, 1 k-point) to 2.9 min (324 atoms, 2×2×2 k-mesh) on 16 vCPUs (AMD EPYC), summing to 31 min.", "r²SCAN+rVV10 single point, 2 runs (540 atoms, 2×2×2 k-mesh, spin-polarised): 7.4 to 8.3 min each on 32 vCPUs (Intel Xeon).", "PBEsol+U single point (108 atoms, 8 k-points, spin-polarised): 21 s on 16 vCPUs (AMD EPYC).", "PBEsol+U relaxation, 3 runs (108 atoms, spin-polarised): from 29 s (12 k-points, 2 steps) to 1.7 min (8 k-points, 12 steps) on 16 vCPUs (AMD EPYC), summing to 2.8 min.", "PBEsol+U single point with band energies, 2 runs (108 atoms, 36 k-points, spin-polarised): 93 s (bands at 28 k-points) and 3.9 min (bands at 53 k-points) on 16 vCPUs (AMD EPYC).", "PBEsol+U DFPT permittivity and Born charges with their ground state (108 atoms, 12 k-points, further k-points of its own for the field's response, spin-polarised): 2.5 min on 16 vCPUs (AMD EPYC).", "phono3py, harmonic phonons, after a fit of force constants to given forces (54 atoms, 75 q-points): 5.8 min on 16 vCPUs (AMD EPYC).", "phono3py, phonon Boltzmann transport by relaxation times with three-phonon scattering, after a fit of force constants to given forces (54 atoms, 75 q-points): 8.5 min on 16 vCPUs (AMD EPYC).", "Together these used 24 vCPU-hours."]}}